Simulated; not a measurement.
{"formula": "Ti3C2N", "space_group": "Immm", "property": "phonon-limited electrical resistivity", "method": {"name": "Harmonic phonons and their coupling to the electrons by linear response in r²SCAN, without spin–orbit coupling, and then the Boltzmann equation, whose result our own script scales to the converged plasma energy", "program": "dft", "known_error": "In our tests it gave 0.35 to 1.6 times the measured resistivities of 37 compounds, and typically 0.85 times."}, "notes": ["The mesh of phonons stands for a supercell 12 Å wide. The electrons' smearing of 0.4 eV, with which the phonons were calculated, can hide a weak charge-density wave. For the sums over the Fermi surface, the phonons and their coupling were interpolated onto a much denser mesh.", "The resistivity that is given without an axis is the inverse of the conductivity's mean over directions, the mean free path is a mean too, and the plasma energy a root mean square.", "In our tests on 20 superconductors, λ in r²SCAN was typically 1.5 times the value inferred from experiment."], "caution": "Some of these results are doubtful; see the notes after them.", "values": {"resistivity_300K_microohm_cm": 13, "resistivity_by_axis_300K_microohm_cm": {"a": 13, "b": 12, "c": 14}, "resistivity_rise_300K_percent_per_K": 0.52, "resistivity_77K_microohm_cm": 0.57, "resistivity_of_8nm_wire_along_best_of_three_axes_300K_microohm_cm": 19, "current_weighted_mean_free_path_300K_nm": 9.1, "drude_lifetime_300K_fs": 13, "electronic_thermal_conductivity_by_wiedemann_franz_300K_W_per_m_K": 55, "plasma_energy_eV": 5.4, "plasma_energy_by_axis_eV": {"a": 5.4, "b": 5.7, "c": 5.1}, "root_mean_square_fermi_speed_1e6_m_per_s": 0.67, "states_of_both_spins_at_fermi_level_per_eV_per_atom": 0.25, "electron_phonon_coupling_lambda": 0.38, "transport_electron_phonon_coupling": 0.47, "phonon_energy_below_which_half_of_the_transport_coupling_lies_meV": 44, "phonon_energy_below_which_half_of_the_resistivity_at_77K_lies_meV": 26}, "structure": {"cell": {"a": 3.035, "b": 4.291, "c": 9.117}, "sites": [["Ti", "2a", 0, 0, 0], ["Ti", "4i", 0, 0, 0.3326], ["C", "4j", 0.5, 0, 0.1672], ["N", "2d", 0.5, 0, 0.5]], "relaxed_in": "r²SCAN", "starting_structure": "a calculated one from the Alexandria database"}, "ground_state": {"method": "r²SCAN", "program": "dft", "energy_above_hull_meV_per_atom": 0, "magnetic_order": "none"}, "notes_on_the_results": {"notes": ["In μΩ cm, the resistivity is 1207 times the transport coupling, λ_tr, over the square of the plasma energy in eV, times 0.73 for how fully 300 K excites the phonons, and times 0.94 for the rest: the current favours the states that scatter least, and the bands change within kT of the Fermi level. The rise with temperature and the value at 77 K are by Ziman's formula, which at 77 K lay 10 to 80% above the full Boltzmann equation in our tests.", "The wire is a square one along b, the best of three directions at right angles, whose walls scatter every electron diffusely. Wires in other directions may differ: in our two tests on cubic metals, they gave up to 7% more in NiAl, and about twice as much in ReO₃.", "The mean free path isn't scaled to the converged plasma energy, and its convergence with the mesh for the Fermi surface wasn't checked. With an eighth of the points on the mesh for the Fermi surface, the resistivity comes out 1% lower, and the wire's differs by 1%. The full mesh's density of states is within 3% of the converged one. The phonons' own mesh wasn't refined. At q = (0, 0.5, 0.5) and q = (0.5, 0, 0.5) in the reciprocal axes of the cell that is given, where a distortion would double the primitive cell, the phonons are merely interpolated, so an instability there could be missed."]}, "run_times": {"this_property": ["r²SCAN single point, 2 runs (6 atoms): 6 s (144 k-points) and 8 s (1,536 k-points) on 4 vCPUs (Intel Xeon).", "r²SCAN relaxation (6 atoms, 576 k-points, 4 steps): 7 s on 4 vCPUs (Intel Xeon 6975P-C).", "r²SCAN DFPT electron–phonon coupling with its ground state, Boltzmann resistivity and Eliashberg equations (6 atoms, 864 k-points, 32-point q-mesh, 16,384-point fine k- and q-mesh): 31 min on 60 vCPUs (Intel Xeon).", "Together these used 31 vCPU-hours."]}}